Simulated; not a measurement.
{"formula": "Rb2Be2Si2O7", "space_group": "Pnn2", "property": "Raman spectrum", "method": {"name": "harmonic modes at Γ, from force constants, Born charges and Raman tensors by perturbation theory in r²SCAN, with Placzek's formula for a powder's areas at 532 nm and 300 K, off resonance", "program": "The DFT code, with our own scripts for the modes, their symmetries and their areas", "known_error": "In our tests on 40 insulators, half of 110 measured Raman lines were met within 1.4%, and nine in ten within 7%; the line of largest area was the one that is measured strongest in 8 of 10 crystals (whose spectra we took from memory), and no efficiency was set against a measured one."}, "notes": ["Strongest means of largest area. Widths aren't calculated, and a narrow line may stand taller.", "Only a few kinds of bond are examined in naming a mode's motion, so it may also stretch others.", "Stability away from Γ wasn't calculated.", "The remaining notes are on the crystal's structure and ground state.", "The gap in r²SCAN is typically 20 to 30% too narrow, by our tests."], "values": {"lines_allowed_by_symmetry": 75, "strongest_line_cm-1": 315, "strongest_line_percent_of_area": 39, "strongest_line_efficiency_1e-9_per_cm_per_sr": 15, "total_efficiency_1e-9_per_cm_per_sr": 39, "lines": [{"frequency_cm-1": 27, "symmetry": "B1", "area_percent_of_strongest": null, "kinetic_energy_and_motion": "O 56%, Rb 34%"}, {"frequency_cm-1": 44, "symmetry": "A1", "area_percent_of_strongest": null, "kinetic_energy_and_motion": "O 66%, Rb 25%"}, {"frequency_cm-1": 51, "symmetry": "B2", "area_percent_of_strongest": "<1", "kinetic_energy_and_motion": "O 51%, Rb 47%"}, {"frequency_cm-1": 58, "symmetry": "B1", "area_percent_of_strongest": "<1", "kinetic_energy_and_motion": "Rb 52%, O 35%"}, {"frequency_cm-1": 65, "symmetry": "A1", "area_percent_of_strongest": 7, "kinetic_energy_and_motion": "O 51%, Rb 29%"}, {"frequency_cm-1": 66, "symmetry": "B1", "area_percent_of_strongest": 1, "kinetic_energy_and_motion": "O 48%, Rb 31%, Si 19%"}, {"frequency_cm-1": 67, "symmetry": "A2", "area_percent_of_strongest": "<1", "kinetic_energy_and_motion": "O 56%, Rb 37%"}, {"frequency_cm-1": 71, "symmetry": "B2", "area_percent_of_strongest": "<1", "kinetic_energy_and_motion": "Rb 79%, O 19%"}, {"frequency_cm-1": 74, "symmetry": "A2", "area_percent_of_strongest": "<1", "kinetic_energy_and_motion": "Rb 68%, O 30%"}, {"frequency_cm-1": 76, "symmetry": "B2", "area_percent_of_strongest": 2, "kinetic_energy_and_motion": "Rb 64%, O 26%"}, {"frequency_cm-1": 80, "symmetry": "A2", "area_percent_of_strongest": 1, "kinetic_energy_and_motion": "Rb 64%, O 32%"}, {"frequency_cm-1": 91, "symmetry": "B1", "area_percent_of_strongest": 1, "kinetic_energy_and_motion": "Rb 58%, O 31%"}, {"frequency_cm-1": 93, "symmetry": "B2", "area_percent_of_strongest": 1, "kinetic_energy_and_motion": "Rb 75%, O 18%"}, {"frequency_cm-1": 98, "symmetry": "A1", "area_percent_of_strongest": 5, "kinetic_energy_and_motion": "Rb 53%, O 40%"}, {"frequency_cm-1": 102, "symmetry": "B1", "area_percent_of_strongest": 5, "kinetic_energy_and_motion": "Rb 48%, O 47%"}, {"frequency_cm-1": 108, "symmetry": "B1", "area_percent_of_strongest": 4, "kinetic_energy_and_motion": "Rb 68%, O 27%"}, {"frequency_cm-1": 110, "symmetry": "B2", "area_percent_of_strongest": 1, "kinetic_energy_and_motion": "Rb 59%, O 37%"}, {"frequency_cm-1": 111, "symmetry": "A1", "area_percent_of_strongest": 5, "kinetic_energy_and_motion": "Rb 44%, O 36%, Si 15%"}, {"frequency_cm-1": 118, "symmetry": "B1", "area_percent_of_strongest": 5, "kinetic_energy_and_motion": "Rb 57%, O 29%"}, {"frequency_cm-1": 123, "symmetry": "A2", "area_percent_of_strongest": "<1", "kinetic_energy_and_motion": "O 56%, Rb 30%"}, {"frequency_cm-1": 128, "symmetry": "B2", "area_percent_of_strongest": 1, "kinetic_energy_and_motion": "O 52%, Rb 27%, Si 16%"}, {"frequency_cm-1": 223, "symmetry": "A1", "area_percent_of_strongest": 25, "kinetic_energy_and_motion": "O 98%"}, {"frequency_cm-1": 241, "symmetry": "B1", "area_percent_of_strongest": "<1", "kinetic_energy_and_motion": "O 91%"}, {"frequency_cm-1": 250, "symmetry": "A2", "area_percent_of_strongest": 7, "kinetic_energy_and_motion": "O 91%"}, {"frequency_cm-1": 252, "symmetry": "B2", "area_percent_of_strongest": 7, "kinetic_energy_and_motion": "O 97%"}, {"frequency_cm-1": 263, "symmetry": "B1", "area_percent_of_strongest": "<1", "kinetic_energy_and_motion": "O 73%, Be 16%"}, {"frequency_cm-1": 267, "symmetry": "A2", "area_percent_of_strongest": "<1", "kinetic_energy_and_motion": "O 72%, Be 18%"}, {"frequency_cm-1": 275, "symmetry": "A1", "area_percent_of_strongest": "<1", "kinetic_energy_and_motion": "O 88%"}, {"frequency_cm-1": 296, "symmetry": "A2", "area_percent_of_strongest": "<1", "kinetic_energy_and_motion": "O 92%"}, {"frequency_cm-1": 304, "symmetry": "B2", "area_percent_of_strongest": 2, "kinetic_energy_and_motion": "O 84%"}, {"frequency_cm-1": 315, "symmetry": "A1", "area_percent_of_strongest": 100, "kinetic_energy_and_motion": "O 86%"}, {"frequency_cm-1": 319, "symmetry": "B2", "area_percent_of_strongest": 2, "kinetic_energy_and_motion": "O 81%, Si 19%"}, {"frequency_cm-1": 344, "symmetry": "A2", "area_percent_of_strongest": 3, "kinetic_energy_and_motion": "O 63%, Si 29%"}, {"frequency_cm-1": 366, "symmetry": "A2", "area_percent_of_strongest": "<1", "kinetic_energy_and_motion": "O 87%"}, {"frequency_cm-1": 367, "symmetry": "A1", "area_percent_of_strongest": "<1", "kinetic_energy_and_motion": "O 85%"}, {"frequency_cm-1": 376, "symmetry": "B1", "area_percent_of_strongest": "<1", "kinetic_energy_and_motion": "O 97%"}, {"frequency_cm-1": 392, "symmetry": "B2", "area_percent_of_strongest": "<1", "kinetic_energy_and_motion": "O 88%"}, {"frequency_cm-1": 408, "symmetry": "B2", "area_percent_of_strongest": 2, "kinetic_energy_and_motion": "O 53%, Si 34%"}, {"frequency_cm-1": 427, "symmetry": "B2", "area_percent_of_strongest": "<1", "kinetic_energy_and_motion": "O 60%, Si 26%"}, {"frequency_cm-1": 441, "symmetry": "A2", "area_percent_of_strongest": "<1", "kinetic_energy_and_motion": "O 87%"}, {"frequency_cm-1": 469, "symmetry": "B1", "area_percent_of_strongest": 4, "kinetic_energy_and_motion": "O 64%, Si 19%, Be 17%"}, {"frequency_cm-1": 474, "symmetry": "A1", "area_percent_of_strongest": 2, "kinetic_energy_and_motion": "O 69%, Si 22%"}, {"frequency_cm-1": 479, "symmetry": "A1", "area_percent_of_strongest": 2, "kinetic_energy_and_motion": "O 69%, Si 18%"}, {"frequency_cm-1": 485, "symmetry": "B1", "area_percent_of_strongest": "<1", "kinetic_energy_and_motion": "O 69%, Si 23%"}, {"frequency_cm-1": 490, "symmetry": "B1", "area_percent_of_strongest": "<1", "kinetic_energy_and_motion": "O 55%, Si 37%"}, {"frequency_cm-1": 498, "symmetry": "B2", "area_percent_of_strongest": "<1", "kinetic_energy_and_motion": "Be 64%, O 26%"}, {"frequency_cm-1": 505, "symmetry": "A2", "area_percent_of_strongest": "<1", "kinetic_energy_and_motion": "O 51%, Si 36%"}, {"frequency_cm-1": 520, "symmetry": "B1", "area_percent_of_strongest": "<1", "kinetic_energy_and_motion": "Be 62%, O 30%"}, {"frequency_cm-1": 545, "symmetry": "A2", "area_percent_of_strongest": "<1", "kinetic_energy_and_motion": "Be 74%"}, {"frequency_cm-1": 547, "symmetry": "B2", "area_percent_of_strongest": "<1", "kinetic_energy_and_motion": "O 51%, Si 32%, Be 16%"}, {"frequency_cm-1": 559, "symmetry": "A1", "area_percent_of_strongest": "<1", "kinetic_energy_and_motion": "Be 69%, O 27%"}, {"frequency_cm-1": 647, "symmetry": "A2", "area_percent_of_strongest": "<1", "kinetic_energy_and_motion": "O 45%, Si 43%"}, {"frequency_cm-1": 683, "symmetry": "A1", "area_percent_of_strongest": 1, "kinetic_energy_and_motion": "Si 74%, O 26%"}, {"frequency_cm-1": 768, "symmetry": "B2", "area_percent_of_strongest": "<1", "kinetic_energy_and_motion": "O 48%, Be 38%"}, {"frequency_cm-1": 836, "symmetry": "A2", "area_percent_of_strongest": "<1", "kinetic_energy_and_motion": "Si 39%, O 31%, Be 30%"}, {"frequency_cm-1": 878, "symmetry": "A1", "area_percent_of_strongest": "<1", "kinetic_energy_and_motion": "Be 48%, Si 39%"}, {"frequency_cm-1": 881, "symmetry": "B1", "area_percent_of_strongest": "<1", "kinetic_energy_and_motion": "Be 47%, Si 39%"}, {"frequency_cm-1": 885, "symmetry": "B1", "area_percent_of_strongest": "<1", "kinetic_energy_and_motion": "Be 48%, Si 39%"}, {"frequency_cm-1": 889, "symmetry": "A1", "area_percent_of_strongest": "<1", "kinetic_energy_and_motion": "Be 47%, Si 39%"}, {"frequency_cm-1": 897, "symmetry": "B2", "area_percent_of_strongest": "<1", "kinetic_energy_and_motion": "Be 46%, Si 39%, O 15%"}, {"frequency_cm-1": 897, "symmetry": "A2", "area_percent_of_strongest": "<1", "kinetic_energy_and_motion": "Be 45%, Si 39%, O 16%"}, {"frequency_cm-1": 1004, "symmetry": "B1", "area_percent_of_strongest": "<1", "kinetic_energy_and_motion": "O 93%; stretches Si–O"}, {"frequency_cm-1": 1016, "symmetry": "B2", "area_percent_of_strongest": 1, "kinetic_energy_and_motion": "O 74%, Si 16%; stretches Si–O"}, {"frequency_cm-1": 1032, "symmetry": "A1", "area_percent_of_strongest": 40, "kinetic_energy_and_motion": "O 89%; stretches Si–O"}, {"frequency_cm-1": 1052, "symmetry": "A2", "area_percent_of_strongest": "<1", "kinetic_energy_and_motion": "O 56%, Be 34%; stretches Be–O and Si–O"}, {"frequency_cm-1": 1052, "symmetry": "B2", "area_percent_of_strongest": "<1", "kinetic_energy_and_motion": "O 56%, Be 34%; stretches Be–O and Si–O"}, {"frequency_cm-1": 1052, "symmetry": "B1", "area_percent_of_strongest": 1, "kinetic_energy_and_motion": "O 56%, Be 34%; stretches Be–O and Si–O"}, {"frequency_cm-1": 1052, "symmetry": "A1", "area_percent_of_strongest": "<1", "kinetic_energy_and_motion": "O 56%, Be 34%; stretches Be–O and Si–O"}, {"frequency_cm-1": 1055, "symmetry": "B1", "area_percent_of_strongest": "<1", "kinetic_energy_and_motion": "O 56%, Be 34%; stretches Be–O and Si–O"}, {"frequency_cm-1": 1055, "symmetry": "A1", "area_percent_of_strongest": 1, "kinetic_energy_and_motion": "O 56%, Be 33%; stretches Be–O and Si–O"}, {"frequency_cm-1": 1080, "symmetry": "B1", "area_percent_of_strongest": "<1", "kinetic_energy_and_motion": "O 85%; stretches Si–O"}, {"frequency_cm-1": 1086, "symmetry": "B2", "area_percent_of_strongest": 2, "kinetic_energy_and_motion": "O 70%, Si 29%; stretches Si–O"}, {"frequency_cm-1": 1112, "symmetry": "A2", "area_percent_of_strongest": "<1", "kinetic_energy_and_motion": "O 68%, Si 31%; stretches Si–O"}, {"frequency_cm-1": 1153, "symmetry": "B2", "area_percent_of_strongest": "<1", "kinetic_energy_and_motion": "O 64%, Be 33%; stretches Be–O and Si–O"}, {"frequency_cm-1": 1167, "symmetry": "A2", "area_percent_of_strongest": "<1", "kinetic_energy_and_motion": "O 54%, Be 44%; stretches Be–O"}], "optical_modes_by_where_symmetry_allows_them": {"Raman": "18A2", "Raman and infrared": "17A1 + 20B1 + 20B2"}, "mean_electronic_permittivity": 2.4}, "structure": {"cell": {"a": 5.146, "b": 8.307, "c": 8.917}, "sites": [["Rb", "2a", 0, 0, 0], ["Rb", "2b", 0, 0.5, 0.0518], ["Be", "4c", 0.0026, 0.257, 0.6869], ["Si", "4c", 0.0022, 0.1976, 0.3561], ["O", "2a", 0, 0, 0.3665], ["O", "4c", 0.0765, 0.2634, 0.5208], ["O", "4c", 0.215, 0.2461, 0.8064], ["O", "4c", 0.2166, 0.2499, 0.2334]], "relaxed_in": "r²SCAN", "starting_structure": "a calculated one from the Materials Project"}, "ground_state": {"method": "r²SCAN", "program": "dft", "energy_above_hull_meV_per_atom": 2, "magnetic_order": "none"}, "notes_on_the_results": {"notes": ["Its lines under 50 cm⁻¹ aren't counted among the strongest, in the shares or in the efficiencies. They lie close to the laser's own line, and their areas go nearly as the inverse square of an unsure frequency. As calculated, and in percent of the strongest line above 50 cm⁻¹, those areas are 26 at 27 and 14 at 44 cm⁻¹.", "In the vibration at 315 cm⁻¹, with the largest move of an atom taken as 0.1 Å, the first-order changes of length include +0.02 Å for Be–O (1.53 Å long), +0.01 to +0.05 Å for Si–O (1.61 to 1.64 Å long, and changing most at 1.64) and −0.10 to +0.03 Å for Rb–O (2.86 to 3.39 Å long, and changing most at 2.94).", "For the three strongest lines above 50 cm⁻¹, the sites with at least 15% of the kinetic energy are: O2 (34%), O4 (27%) and O3 (24%) in the A1 line at 315 cm⁻¹; O2 (37%), O4 (29%) and O3 (23%) in the A1 line at 1032 cm⁻¹; O2 (35%), O3 (32%) and O4 (30%) in the A1 line at 223 cm⁻¹. An element's sites are numbered in the structure's order.", "Polar modes are given at their transverse frequencies, with only the Raman area that is scattered within about 15 cm⁻¹ of those. Their longitudinal and oblique waves scatter at other frequencies, up to 1195 cm⁻¹, and are left out of the lines, the total and the shares."]}, "run_times": {"this_property": ["r²SCAN DFPT Γ-point phonons, permittivity and Born charges with their ground state (26 atoms, 24 k-points, further k-points of its own for the field's response): 57 s on 16 vCPUs (AMD EPYC).", "r²SCAN DFPT Raman tensors and χ⁽²⁾ with their ground state (26 atoms, 12 k-points, 36-point k-mesh for the density and further k-points of its own for the field's response): 66 s on 16 vCPUs (AMD EPYC).", "Together these used 33 vCPU-minutes."]}}